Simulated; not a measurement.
{"formula": "CaAuSb", "space_group": "P6_3/mmc", "property": "phonon-limited electrical resistivity", "method": {"name": "An attempt at harmonic phonons and their coupling to the electrons by linear response in PBEsol, with spin–orbit coupling", "program": "dft", "known_error": "In our tests on 16 heavy metals it gave 0.6 to 1.3 times the measured resistivities, and typically 0.85 times."}, "notes": ["The second relaxation has no spin–orbit coupling.", "It's in PBEsol since we don't run r²SCAN's linear response with spin–orbit coupling.", "The remaining notes are on the crystal's structure and ground state.", "A real form can lie above another if it is made at high pressure or temperature. DFT can also misrank two forms, as r²SCAN puts rutile above anatase, and hcp Co above bcc."], "caution": "The crystal's structure or ground state is in some doubt; see the notes after the results.", "values": {"resistivity_300K_microohm_cm": null}, "structure": {"cell": {"a": 4.651, "c": 8.211}, "sites": [["Ca", "2a", 0, 0, 0], ["Au", "2c", "1/3", "2/3", 0.25], ["Sb", "2d", "1/3", "2/3", 0.75]], "relaxed_in": "r²SCAN", "starting_structure": "a measured one from the Crystallography Open Database"}, "ground_state": {"method": "r²SCAN", "program": "dft", "energy_above_hull_meV_per_atom": 6, "magnetic_order": "none"}, "notes_on_the_results": {"notes": ["No value is given. In PBEsol it has an imaginary harmonic phonon, of 6.8i meV at Γ. The crystal may distort, or be held by its atoms' own motion, or the functional may be wrong. In that phonon, Sb has 64% of the atoms' mean square displacement and Au 30%. That displacement is 100% along c. Of the mean square motion between Sb and its nearest neighbours (Au), nearly all is across the bonds. For the linear response, the crystal was first relaxed again in PBEsol, where its volume is 3.5% smaller.", "The remaining notes are on the crystal's structure and ground state.", "Its volume ends 7% larger than in the measured structure from which it began, which is beyond the usual error.", "The crystal lies 6 meV per atom above another structure of this formula, one from OQMD in space group P6_3mc."]}, "run_times": {"this_property": ["PBEsol single point, 2 runs (6 atoms): 5 s (75 k-points) and 9 s (726 k-points) on 4 vCPUs (AMD EPYC).", "PBEsol relaxation, 2 runs (6 atoms, 5 steps): 10 s (196 k-points) and 10 s (320 k-points) on 4 vCPUs (AMD EPYC).", "PBEsol+SOC DFPT electron–phonon coupling with its ground state, Boltzmann resistivity and Eliashberg equations, stopped early after an imaginary phonon (6 atoms, 144 k-points, 18-point q-mesh): 2.7 min on 60 vCPUs (AMD EPYC).", "Together these used 2.8 vCPU-hours."]}}